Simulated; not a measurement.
{"formula": "Na2Pd2USe4", "space_group": "C2/m", "property": "relaxed structure and formation energy", "method": {"name": "r²SCAN", "program": "dft", "known_error": "On compounds of Pa to Cm in our tests, with or without rVV10, it missed over 50 measured formation enthalpies by 0.07 to 0.08 eV per atom and 147 volumes by 2.2% on average. Its competing phases and elements may have used any of our builds. Put on one zero, their energies agreed within 0.13 meV per atom in nine of ten, but about one magnetic run in fifty ended in another state."}, "notes": ["A learned potential took the relaxation's first steps, and DFT finished it. No distortion of lower symmetry was looked for, except any that an order of spins or orbitals brings, so the crystal may be unstable against one.", "The values with spin–orbit coupling rest on a further run, with no atom moved and the spins started along c. All the others leave it out. With Pa to Cm we haven't tested the coupling's effect on the formation energy against measurement, and it can differ much between functionals and between programs.", "The hull is built from a list of measured and predicted phases of these elements, in the same method. Most of those were relaxed by a learned potential and then loosely by DFT, which in a few left the potential's cell as it was.", "In our tests the cohesive energies of 22 transition metals missed by 0.4 eV per atom on average, and a compound carries its elements' errors in proportion.", "In our tests the cohesive energies of Th to Cm missed by up to 1 eV per atom.", "A label such as Se1 counts that element's sites, in the structure's order.", "Our list of phases has no other structure of this formula, so none was compared.", "A partly filled 5f shell has several states in r²SCAN, and a calculation can end in one that is up to 0.1 eV per atom above the lowest, with another gap and another ranking of the magnetic orders. In our tests, r²SCAN's volumes for metals with moments on uranium ran from 4% too small to 7% too large.", "The moments on uranium are the spins alone, without the orbital moment, which opposes the spin and is usually as large or larger. The real moments on uranium, and their order, may be quite different, and in many such metals they vanish.", "Uranium has no stable isotope, so this crystal is radioactive.", "r²SCAN can give a metal moments that are too large, or that the real one lacks, and can choose the wrong order."], "caution": "Some of these results are doubtful; see the notes after them.", "structure": {"cell": {"a": 14.572, "b": 4.05, "c": 7.446, "beta": 111.99}, "sites": [["Na", "4i", 0.1335, 0, 0.5758], ["Pd", "4i", 0.3079, 0, 0.973], ["U", "2a", 0, 0, 0], ["Se", "4i", 0.2021, 0, 0.2276], ["Se", "4i", 0.4844, 0, 0.2519]], "relaxed_in": "r²SCAN", "before_relaxation": {"source": "a calculated one from the Alexandria database", "space_group": "C2/m", "cell": {"a": 14.635, "b": 4.044, "c": 7.459, "beta": 112.18}, "sites": [["Na", "4i", 0.1339, 0, 0.5867], ["Pd", "4i", 0.3169, 0, 0.9923], ["U", "2a", 0, 0, 0], ["Se", "4i", 0.201, 0, 0.22], ["Se", "4i", 0.4924, 0, 0.2581]]}}, "values": {"formation_energy_eV_per_atom": -1.064, "energy_above_hull_meV_per_atom": 76, "cohesive_energy_eV_per_atom": 3.94, "band_gap_eV": 0.0, "states_at_fermi_level_per_eV_per_atom": 0.27, "unenhanced_sommerfeld_coefficient_mJ_per_K2_per_mol_of_atoms": 0.64, "density_g_per_cm3": 6.63, "volume_Å3_per_atom": 22.63, "magnetic_order": "antiferromagnetic", "kind_of_order_is_decided_in_this_method": true, "net_moment_μB_per_formula_unit": 0.0, "formation_energy_with_spin_orbit_eV_per_atom": -1.068, "band_gap_with_spin_orbit_eV": 0.0, "states_at_fermi_level_with_spin_orbit_per_eV_per_atom": 0.31, "dimensions_of_bonding": 3, "is_polar": false, "nearest_neighbours_Å": {"Pd–Se": 2.49, "U–Se": 2.79, "Na–Se": 3.06}, "neighbours": {"Na": "7 Se at 3.06 to 3.27 Å and 1 Pd at 3.09 Å", "Pd": "4 Se (2 at 2.49, 1 at 2.63 and 1 at 2.86 Å), 2 Pd at 2.76 Å, 1 Na at 3.09 Å and 2 U at 3.40 Å", "U": "6 Se (2 at 2.79 and 4 at 2.83 Å) and 4 Pd at 3.40 Å [USe₆ octahedron, angles 86 to 94°]", "Se1": "3 Pd (2 at 2.49 and 1 at 2.86 Å, the nearest two 109° apart), 1 U at 2.79 Å and 3 Na (2 at 3.06 and 1 at 3.11 Å)", "Se2": "1 Pd at 2.63 Å, 2 U at 2.83 Å and 4 Na (2 at 3.22 and 2 at 3.27 Å)"}, "shortest_distances_of_other_pairs_Å": {"Na–Na": 3.62, "Na–U": 3.99}, "lowest_mixture_of_other_formulas": [{"formula": "Na2USe3", "space_group": "C2/m", "share_of_atoms": 0.667, "formation_energy_eV_per_atom": -1.569, "structure_is_by_analogy": true}, {"formula": "Pd7Se4", "space_group": "P2_12_12", "share_of_atoms": 0.272, "formation_energy_eV_per_atom": -0.302, "structure_is_from": "the Materials Project"}, {"formula": "Pd4Se", "space_group": "P-42_1c", "share_of_atoms": 0.062, "formation_energy_eV_per_atom": -0.174, "structure_is_from": "the Materials Project"}], "energy_above_that_mixture_meV_per_atom": 76}, "notes_on_the_results": {"notes": ["The states at the Fermi level are averaged over about 0.1 eV. Its bands overlap so little that this average may be what gives it most of them, so they and the Sommerfeld coefficient are only rough.", "Through its 7 Se, Na shares faces with 3 Na and 1 U, edges with 4 Na, 3 Pd and 1 U, and corners with 7 Pd and 6 U. Through its 4 Se, Pd shares edges with 3 Na, 2 Pd and 2 U, and corners with 7 Na, 2 Pd (Pd–Se–Pd 109°) and 1 U. Through its 6 Se, U shares faces with 2 Na, edges with 2 Na, 4 Pd and 2 U, and corners with 12 Na and 2 Pd.", "The formation energy is relative to bcc Na, fcc Pd (ferromagnetic in r²SCAN, unlike the real metal; the moments lower that metal by about 10 meV per Pd atom), α-U and trigonal Se.", "It has no gap, as the valence and conduction bands overlap, by at least 0.08 eV. DFT can miss strong correlation in the 5f bands of uranium, so the real states at the Fermi level may be quite different.", "With spin–orbit coupling it has no gap, as the valence and conduction bands overlap by at least 0.06 eV. Without it there is none, as they overlap by at least 0.08 eV. The two overlaps come from different k-points, so a change in them needn't all be the coupling's."]}, "run_times": {"relaxation_and_ground_state": ["The learned potential PET-OMat, first guess at the structure, which DFT may not use (9 atoms): 9 s on 4 vCPUs (AMD EPYC).", "r²SCAN single point (9 atoms, 48 k-points, spin-polarised): 75 s on 4 vCPUs (Intel Xeon).", "r²SCAN single point, 6 runs (spin-polarised, light settings): from 39 s (9 atoms, 240 k-points) to 84 s (18 atoms, 120 k-points) on 16 vCPUs (Intel Xeon), summing to 6.0 min.", "r²SCAN relaxation, 2 runs (spin-polarised): 8.6 min (9 atoms, 200 k-points, 12 steps) and 14 min (18 atoms, 135 k-points, 6 steps) on 16 vCPUs (Intel Xeon).", "r²SCAN relaxation (18 atoms, 120 k-points, spin-polarised, 7 steps): 20 min on 32 vCPUs (Intel Xeon).", "r²SCAN single point (9 atoms, 240 k-points, light settings): 19 s on 4 vCPUs (Intel Xeon).", "r²SCAN single point, 6 runs (spin-polarised): from 10 s (9 atoms, 288 k-points, light settings) to 2.0 min (18 atoms, 252 k-points) on 16 vCPUs (Intel Xeon), summing to 5.5 min.", "r²SCAN relaxation, with its SCF unconverged (18 atoms, 120 k-points, spin-polarised): 6.0 min on 16 vCPUs (Intel Xeon).", "r²SCAN single point with band energies, 3 runs (18 atoms, 252 k-points, spin-polarised): from 2.1 min (bands at 15 k-points) to 4.5 min (bands at 322 k-points) on 16 vCPUs (Intel Xeon), summing to 8.9 min.", "r²SCAN single point with density of states (18 atoms, 60 k-points, 480-point k-mesh for the density of states, spin-polarised): 3.5 min on 16 vCPUs (AMD EPYC).", "r²SCAN+SOC single point with density of states (18 atoms, 60 k-points, 480-point k-mesh for the density of states): 41 min on 16 vCPUs (Intel Xeon).", "r²SCAN+SOC single point with band energies (18 atoms, 60 k-points, bands at 16 k-points): 2.4 min on 16 vCPUs (Intel Xeon).", "Together these used 36 vCPU-hours."]}}